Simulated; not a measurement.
{"fragment": "PF3", "formula": "PF3", "covered_by": "Pt*, 20 in the cell, or 12.7 a nm²", "face": "PtSi(011)", "about": "Part of a network of reactions for the thermal atomic layer deposition of PtSi on itself. The slab was cut from the crystal at rev-vdW-DF2's lattice (a = 5.657, b = 3.626, c = 5.967 Å), and is 8.2 Å thick, with its lowest 50% of atoms held and Si outermost. In rev-vdW-DF2 it had the lowest surface energy of 37 endings of 9 low-index faces that aren't polar, each in its smallest cell, at chemical potentials midway between those of the film's equilibria with its two neighbouring solids. In rev-vdW-DF2's tests of this slab with Cl, CO and an adatom, a finer k-mesh than the energies' moved an energy of adsorption by up to 0.02 eV (1.4%), and more held layers by 0.11 eV (9.7%), where the percentages are of those energies' mean size.", "method": "Plane-wave PAW DFT in our DFT code. rev-vdW-DF2 made the structures and vibrations, from starts that learned potentials proposed, and r²SCAN+rVV10, optB88-vdW and RPBE are single points on those structures. optB88-vdW is close kin to rev-vdW-DF2, so their agreement shows little. RPBE has no dispersion, so it binds large fragments too weakly, to the slab and to each other. A star marks what is adsorbed. Energies are electronic, with no zero-point energy unless they say so. PET-MAD ran with D3 dispersion. The slab is Pt48Si48, with its lowest 48 atoms held, in a cell of 1.58 nm² by 25 Å, with a dipole correction. Its k-mesh is 2×2 shifted for structures and 2×2 shifted for energies, which are extrapolated from a Gaussian smearing of 0.2 eV. Each energy had a search for lower electronic states. rev-vdW-DF2's also tested for a magnet, and the other methods have spin only where it found one. In a bond or a structure the slab's atoms are marked (s) and the layer's (l), and z is from the slab's highest atom under the layer alone. Atoms count as bonded within 1.22 times the sum of their covalent radii plus 0.1 Å, and hollows of different stacking aren't told apart. Wavenumbers are with the slab held still, so by the reduced mass the stretch of a bond to one of its atoms is too low, by up to about half where that atom is much the lighter. The layer is held still too, so the stretch of a heavy atom's bond to one of its light atoms can be several times too low. The layer serves as the surface. Its atoms stay near their places in the lowest arrangement found in which all touch the slab, and none of the slab's moves by over about 1.8 Å. Each energy is taken against that layer alone. Whatever the equation names is added to the whole layer. Whether such a layer would form, or last at a process's temperature, isn't tested here.", "the_layer_alone_in_rev-vdW-DF2": {"copies_by_their_bonds": {"Pt to 1 Pt and 2 Si": 8, "Pt to 2 Pt and 2 Si": 4, "Pt to 1 Pt and 1 Si": 4, "Pt to 3 Pt and 2 Si": 4}, "contacts_of_bonding_length_between_copies": {"Pt–Pt": 40}, "it_rebuilds_the_face": "It moves atoms of the slab by up to about 1.8 Å."}, "known_errors": ["Against 9 binding energies of H, O and small molecules on Ru, Rh and Ir, derived from measurements, the mean absolute error was 0.33 eV (29% of the mean size) in rev-vdW-DF2, 0.49 (43%) in r²SCAN+rVV10, 0.33 (29%) in optB88-vdW and 0.29 (25%) in RPBE. In rev-vdW-DF2, all of them were too strong. RPBE's error is mostly that of NH₃ and two alkanes, which it binds too weakly or not at all. In rev-vdW-DF2, 7 differences between them of over 0.2 eV (0.61 on average) were 25% off, and 100% had the right sign. So rev-vdW-DF2 missed our pass mark (0.2 eV and 25%, with differences under 50% off and 85% right in sign). Trends between faces are barely tested. No measured case had a halogen, a precursor or a large ligand, or was on Mo or a compound.", "That check is of clean faces. Among spectators only two values were checked, water's binding among O on Ru and CO's barrier to burning among O on Rh (with 0.44 of a layer, against the measured 0.5), and the mean absolute error was 0.18 eV (20% of the mean size) in rev-vdW-DF2, 0.33 (37%) in r²SCAN+rVV10, 0.18 (21%) in optB88-vdW and 0.27 (30%) in RPBE. These are too few for a pass.", "A lower arrangement may exist. A fragment that is no step's reactant has seldom had such a start.", "Of 161 random states and tops on covered faces, a search twice as long from another seed found one lower by over 0.1 eV for 29 (18%), by 1.12 eV at most, and only a higher one for 25. It found one for 1 of the 2 that had none.", "In 14 random cases with no spin in the narrower cells, VASP's r²SCAN+rVV10 gave the saddles' heights over their two ends within 0.008 eV of this program's on average (1.0% of their mean size), and 0.04 eV at worst."], "search": "The learned potential PET-MAD relaxed 112 starts, and then 64 changes to the lowest. Another learned potential relaxed the lowest again, with more starts. DFT relaxed 5 of the proposed structures.", "reaction": "PF3(g) → PF3*", "its_energy_eV": {"covered": {"rev-vdW-DF2": -1.55, "r²SCAN+rVV10": -2.03, "optB88-vdW": -1.48, "RPBE": -0.89, "range": "1.14 eV, 77% of their mean size (0.55 eV without RPBE)", "signs": "agree"}, "clean": {"rev-vdW-DF2": -0.45, "r²SCAN+rVV10": -0.71, "optB88-vdW": -0.45, "RPBE": 0.21}}, "rise_from_the_clean_face_eV": {"rev-vdW-DF2": -1.1, "r²SCAN+rVV10": -1.31, "optB88-vdW": -1.02, "RPBE": -1.1, "range": "0.29 eV, 26% of their mean size (0.29 eV without RPBE)", "signs": "agree"}, "in_rev-vdW-DF2": {"bonded": "P to 2 Pt", "bonded_on_the_clean_face": "P to 1 Pt", "bonds_to_the_slab_Å": {"P2–Pt(l)": [2.21, 2.64]}, "own_bonds_Å": {"F1–P2": 1.59, "P2–F3": 1.58, "P2–F4": 1.58}, "bader_charge_e": 0.14, "bader_charges_e": {"F1": -0.79, "P2": 2.51, "F3": -0.79, "F4": -0.79}, "work_function_eV": {"the_layer_alone": 5.52, "with_it": 5.58}, "wavenumbers_cm-1": "27 54 61 163 186 197 304 374 489 772 801 832", "structure_Å": "F1 0.00 0.00 3.52; P2 -0.89 0.93 2.58; F3 -0.28 2.28 3.13; F4 -2.20 0.79 3.45; Pt(l) -2.37 2.31 0.88; Pt(l) -0.61 0.05 0.57"}, "doubts": ["Some of these results are doubtful; see the notes after them."], "notes_on_the_results": {"doubts": ["PF3* moves distant atoms of the slab or the layer by up to 1.02 Å, so its energy may include a change of the face itself.", "In rev-vdW-DF2 1 of 5 starts of PF3* didn't stay as they were. The lowest of those moved an atom of the surface by 2.4 Å, 1.59 eV below the given state, which may be short-lived.", "The layer itself may not last. In rev-vdW-DF2 a structure of it in which one of the slab's atoms left its site lay 0.66 eV lower, and was set aside."]}, "run_times": ["a search for a fragment's layers with the learned potential PET-MAD (128 atoms): 9,086 s on 16 vCPUs (AMD EPYC).", "anneals by molecular dynamics, and relaxations with a learned potential, and not DFT (116 atoms): 107 s on one shared H100.", "relaxations with a learned potential, and not DFT, 2 runs (116 to 120 atoms): 4 to 37 s each on one shared H100.", "rev-vdW-DF2 relaxation of a slab in our DFT code, 9 runs (116 to 120 atoms): 155 to 1,639 s each on 16 vCPUs (AMD EPYC, Intel Xeon).", "rev-vdW-DF2 single point on a slab in our DFT code, with a search for lower electronic states, 5 runs (116 to 120 atoms): 47 to 1,225 s each on 16 vCPUs (AMD EPYC, Intel Xeon).", "a search for a fragment's poses with the learned potential PET-MAD (120 atoms): 1,171 s on 16 vCPUs (Intel Xeon).", "r²SCAN+rVV10 single point on a slab in our DFT code, with a search for lower electronic states, 3 runs (116 to 120 atoms): 224 to 282 s each on 16 vCPUs (AMD EPYC).", "optB88-vdW single point on a slab in our DFT code, with a search for lower electronic states, 3 runs (116 to 120 atoms): 50 to 73 s each on 16 vCPUs (AMD EPYC).", "RPBE single point on a slab in our DFT code, with a search for lower electronic states, 3 runs (116 to 120 atoms): 40 to 73 s each on 16 vCPUs (AMD EPYC, Intel Xeon).", "rev-vdW-DF2 force constants of an adsorbate by finite differences in our DFT code (120 atoms): 800 s on 16 vCPUs (AMD EPYC)."]}